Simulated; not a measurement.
{"formula": "TiPtSn", "space_group": "F-43m", "property": "elastic stiffness", "method": {"name": "r²SCAN, from the stresses under strains of about 1% with the atoms relaxed, at 0 K", "program": "dft", "known_error": "In our tests of r²SCAN on semiconductors and insulators without moments, the bulk modulus was typically 6% from the measured one (167 crystals), and the shear modulus 4%, mostly too high (57)."}, "notes": ["The constants are the independent ones, in Voigt's notation.", "The first three moduli are a polycrystal's, as Hill's means of Reuss's and Voigt's bounds, and they give the sound speeds and the Debye temperature. The hydrostatic bulk modulus is a single crystal's, in the limit of zero pressure. The minimum conductivity is Cahill's estimate of what vibrations alone would carry in the same solid fully disordered, at high temperature, and isn't the crystal's.", "An elastically stable crystal can still have unstable vibrations.", "The values leave out spin–orbit coupling.", "The remaining notes are on the crystal's structure and ground state.", "In an intermetallic compound, boride, carbide or silicide of a transition metal, the gap in r²SCAN can be too wide as well as too narrow.", "With spin–orbit coupling a gap in r²SCAN is usually too narrow, so it needn't be nearer the real one than the gap without."], "values": {"bulk_modulus_GPa": 151, "shear_modulus_GPa": 63.2, "young_modulus_GPa": 166, "poisson_ratio": 0.32, "elastically_stable": true, "elastic_constants_GPa": {"C11": 220, "C12": 117, "C44": 72.4}, "density_g_per_cm3": 10.1, "hydrostatic_bulk_modulus_GPa": 151, "bulk_modulus_bounds_GPa": [151, 151], "shear_modulus_bounds_GPa": [62.3, 64.0], "universal_anisotropy_index": 0.14, "bulk_over_shear_modulus": 2.4, "young_moduli_along_x_y_z_GPa": [139, 139, 139], "linear_compressibilities_along_x_y_z_per_TPa": [2.2, 2.2, 2.2], "longitudinal_sound_speed_km_per_s": 4.82, "transverse_sound_speed_km_per_s": 2.5, "mean_sound_speed_km_per_s": 2.79, "debye_temperature_K": 308, "minimum_lattice_thermal_conductivity_W_per_m_K": 0.75}, "structure": {"cell": {"a": 6.188}, "sites": [["Ti", "4a", 0, 0, 0], ["Pt", "4c", 0.25, 0.25, 0.25], ["Sn", "4b", 0.5, 0.5, 0.5]], "relaxed_in": "r²SCAN", "starting_structure": "a measured one from the Crystallography Open Database"}, "ground_state": {"method": "r²SCAN", "program": "dft", "energy_above_hull_meV_per_atom": 0, "magnetic_order": "none"}, "run_times": {"this_property": ["r²SCAN relaxation in a fixed cell for the elastic constants, 2 runs (3 atoms, 7×7×7 k-mesh): 16 s (4 steps) and 34 s (5 steps) on 4 vCPUs."]}}